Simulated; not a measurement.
{"material": "amorphous SiO₂/largely crystalline HfO₂ with an oxide layer of 75% Ti and 25% Sr", "family": "dipole layers between amorphous silica and largely crystalline hafnia", "design": {"dopant": "Ti", "codopant": "Sr", "share": 25}, "added_cations_1e14_per_cm2": {"Sr": 1.81, "Ti": 5.44}, "method": "Learned potentials made this structure. NEP89 quenched the two films, and PET-MAD relaxed them, and then, with every mass set to 25 u, melted the middle of the stack at 5000 K, held it at 3200 K for 4.5 ps, cooled it to 1400 K in 9 ps and then to 100 K, and relaxed it. r²SCAN at 500 eV (PAW, Γ point, dipole correction) then relaxed it for up to 12 steps, towards 0.12 eV/Å. Atoms tagged 0 stayed where the potentials put them, and those tagged 2 moved as one body. The undoped stacks' and crystalline oxides' values were calculated beforehand in the DFT code, with the same PAW files. A threshold shift is the vacuum step of a blank, which is the same stack with a layer of HfO₂, less this stack's.", "check_against_measurements": "This method missed its check: for six elements, differences between mean shifts were 0.32 V off, where 0.25 was allowed and predicting no change gives 0.44. That supports a large change's direction, and not its size. The other quantities are unchecked. Measured with Sr alone, in other stacks: the most negative of five caps of unknown dose (Kirsch et al., Applied Physics Letters, 2008), whose shifts were 0.25 to 0.6 V in size (Sivasubramani et al., VLSI Symposium 2007). Measured with Ti alone, in other stacks: about +0.25 V for 1 nm of its oxide (Maeng et al., Applied Physics Letters 96, 082905, 2010).", "limits": "There is no silicon channel, gate metal or fixed charge, and the layer was put at the interface by hand. The potentials have no explicit long-range electrostatics. PET-MAD's energies favour large dipoles more than r²SCAN's do, so it probably exaggerates differences between layers. The slab's free faces can set its gap. The melt's height is fixed by an assumed volume for each oxide, which the added thickness mostly repeats.", "note": "This is one small glass. Its step scatters from glass to glass by 0.6 to 1.2 V, depending on the layer, so only the mean of many is a prediction. A state's shares are as the DFT code divides it among the atoms, and another division would give other shares.", "zero_of_the_shifts": "The blank only adds HfO₂ to HfO₂, which should shift nothing, yet its vacuum step lies 0.26 ± 0.05 V from that of the stack with no layer, for an unknown cause. So the zero of these shifts is unsure by about that much, and those from the blank were mostly more negative than the measured ones.", "threshold_shift_of_all_cells_V": {"mean": -0.443, "standard_error": 0.079, "cells": 128, "mean_from_the_stack_with_no_layer": -0.178}, "r2SCAN": {"vacuum_step_hafnia_less_silica_eV": -1.966, "slab_gap_eV": 3.21, "highest_filled_state_shares": {"Si": 0.0, "O": 0.93, "Hf": 0.0, "Ti": 0.06, "Sr": 0.0}, "lowest_empty_state_shares": {"Si": 0.0, "O": 0.22, "Hf": 0.03, "Ti": 0.74, "Sr": 0.0}, "threshold_shift_V": 0.573, "largest_force_left_eV_per_angstrom": 0.1, "dopants": {"Sr": {"effective_coordination_number": 5.78, "oxygen_bond_angstrom": 2.63, "share_of_its_oxygens_on_Si": 0.23, "share_of_its_oxygens_on_Hf": 0.77}, "Ti": {"effective_coordination_number": 4.04, "oxygen_bond_angstrom": 1.85, "share_of_its_oxygens_on_Si": 0.32, "share_of_its_oxygens_on_Hf": 0.59}}, "Si_O_Si_bridges": 42, "oxygens_on_one_Si": 12, "O_O_bonds": 0}, "structure_from_the_learned_potentials": {"cell_angstrom": [10.5, 10.5, 29.0], "elements": "Si O O O O O O O O O Si Si O Si O O O O O Si O O Si Si Si O O Si O O O O O Si Si Si Si O O O Si O Si O O Si O Si O O O O O O O Si Si O O Si O Si Si O O Si O O O O O Si Hf Hf O Hf Hf O O O Hf O Hf O O O O O O O O O O O Hf Hf O O O O O O O O O O O Hf O O O Hf O Hf Hf O Hf O O Hf O Hf Hf O O Hf O O Hf O O Hf Hf O Hf O O O Hf O Hf O O Hf Ti Ti O O O O Ti Sr O O O Ti O O Ti O O Ti O O Sr O", "tags": "0100100000001111101000011001101000111101010101101010101100100110000111101112121222122222222111221122211212211212121112121222111221112121111212211111111111111111111111", "positions_angstrom": [[1.001, 0.464, 6.389], [0.617, 9.542, 10.468], [0.733, 9.462, 5.762], [10.414, 1.648, 6.047], [10.35, 5.084, 15.047], [9.079, 9.995, 8.726], [3.467, 5.588, 7.601], [7.79, 6.24, 5.401], [2.524, 7.428, 5.776], [0.857, 7.606, 7.714], [3.625, 1.691, 6.852], [9.263, 5.832, 5.984], [4.538, 7.739, 14.825], [6.007, 9.616, 11.649], [10.378, 1.528, 10.158], [8.166, 3.775, 12.385], [6.507, 5.685, 11.824], [1.061, 4.887, 7.95], [0.166, 9.6, 13.556], [0.24, 6.236, 8.344], [2.949, 3.075, 7.339], [9.174, 3.035, 8.08], [0.988, 7.881, 6.111], [7.939, 5.102, 11.454], [3.554, 3.029, 10.723], [4.939, 6.402, 5.453], [7.831, 2.153, 6.023], [0.756, 2.41, 11.244], [0.215, 6.358, 9.914], [4.55, 7.909, 7.533], [4.769, 2.203, 10.014], [6.599, 3.22, 8.08], [0.977, 0.293, 7.995], [2.572, 4.368, 8.213], [7.599, 2.329, 11.872], [0.03, 0.087, 9.342], [0.201, 5.697, 11.389], [7.363, 9.41, 10.699], [10.41, 6.859, 5.391], [5.78, 8.138, 12.206], [3.802, 6.824, 6.568], [7.706, 2.306, 10.269], [9.294, 2.764, 6.457], [8.037, 4.783, 9.861], [5.089, 1.95, 6.185], [5.405, 6.798, 11.399], [3.062, 4.237, 9.733], [7.906, 3.385, 9.058], [2.258, 2.056, 10.775], [3.947, 0.714, 8.086], [9.607, 10.199, 15.848], [9.305, 6.053, 7.608], [0.479, 4.074, 11.273], [6.349, 5.993, 7.563], [1.053, 6.78, 12.245], [5.787, 1.381, 13.767], [7.565, 9.588, 9.057], [6.233, 4.165, 5.626], [9.638, 2.529, 15.186], [6.339, 5.727, 5.956], [6.504, 0.295, 8.831], [5.004, 0.724, 9.353], [0.537, 6.369, 15.709], [2.498, 0.951, 5.941], [7.126, 8.416, 8.038], [6.422, 2.822, 6.494], [9.533, 4.225, 5.731], [9.176, 6.012, 11.912], [5.564, 7.082, 9.815], [3.806, 3.601, 12.183], [4.842, 10.19, 10.634], [5.906, 7.376, 8.268], [1.626, 8.455, 19.412], [10.23, 0.211, 18.112], [7.354, 4.142, 19.923], [8.753, 6.946, 23.18], [4.941, 7.644, 19.523], [1.75, 8.2, 21.596], [5.976, 1.777, 19.117], [1.753, 0.225, 21.791], [3.502, 9.612, 22.08], [5.252, 8.2, 21.598], [5.548, 3.884, 19.127], [0.006, 5.796, 23.604], [3.502, 2.989, 23.551], [8.753, 5.473, 21.794], [0.002, 8.236, 23.553], [5.251, 2.949, 21.594], [6.998, 2.988, 23.55], [7.002, 8.238, 23.555], [3.504, 0.549, 23.604], [0.141, 4.29, 19.998], [3.145, 1.302, 19.384], [1.051, 1.308, 16.81], [3.503, 4.361, 22.08], [0.002, 9.611, 22.082], [3.505, 9.323, 19.985], [6.842, 1.748, 14.984], [0.003, 2.988, 23.549], [7.002, 0.549, 23.609], [1.753, 2.951, 21.595], [3.049, 6.858, 19.259], [8.481, 1.416, 18.04], [3.503, 5.798, 23.607], [4.703, 0.855, 17.098], [8.752, 8.2, 21.598], [5.254, 0.224, 21.79], [9.069, 3.077, 19.273], [0.18, 1.738, 19.437], [5.251, 5.475, 21.791], [8.411, 1.132, 12.565], [7.002, 9.611, 22.084], [5.995, 10.399, 13.097], [1.754, 6.945, 23.178], [9.765, 1.024, 13.941], [0.551, 1.886, 12.756], [0.961, 9.213, 15.503], [8.752, 0.224, 21.795], [6.82, 9.855, 16.236], [5.253, 1.696, 23.178], [8.812, 9.041, 18.12], [8.752, 1.696, 23.18], [5.252, 6.946, 23.18], [7.001, 5.799, 23.604], [1.791, 3.463, 18.083], [4.848, 0.145, 19.053], [7.103, 7.341, 16.333], [0.003, 0.548, 23.605], [1.754, 1.698, 23.178], [2.601, 10.173, 15.16], [9.46, 3.987, 17.6], [1.691, 5.361, 18.966], [7.001, 4.362, 22.079], [2.382, 3.128, 15.34], [0.004, 4.361, 22.079], [3.428, 4.152, 19.88], [1.21, 9.243, 17.58], [0.146, 9.696, 19.93], [6.697, 1.555, 17.0], [1.755, 5.476, 21.788], [3.022, 1.338, 16.002], [3.498, 8.239, 23.55], [8.752, 2.95, 21.596], [0.527, 3.496, 16.29], [3.815, 3.855, 14.016], [3.27, 7.072, 13.592], [9.921, 7.544, 16.044], [0.423, 6.885, 19.332], [4.751, 8.647, 17.749], [2.865, 5.443, 14.136], [1.037, 8.697, 12.087], [8.542, 6.892, 19.458], [3.971, 6.431, 11.984], [2.633, 8.762, 12.687], [5.342, 4.352, 14.558], [8.42, 8.759, 16.459], [6.106, 2.303, 12.465], [4.311, 1.729, 14.356], [5.611, 8.377, 16.131], [1.28, 5.668, 16.993], [5.792, 5.969, 19.003], [1.924, 2.502, 19.656], [6.295, 9.326, 19.736], [1.605, 7.392, 14.972], [7.671, 4.433, 15.157], [6.268, 3.504, 17.281]]}, "structure_after_r2SCAN": {"cell_angstrom": [10.5, 10.5, 29.0], "elements": "Si O O O O O O O O O Si Si O Si O O O O O Si O O Si Si Si O O Si O O O O O Si Si Si Si O O O Si O Si O O Si O Si O O O O O O O Si Si O O Si O Si Si O O Si O O O O O Si Hf Hf O Hf Hf O O O Hf O Hf O O O O O O O O O O O Hf Hf O O O O O O O O O O O Hf O O O Hf O Hf Hf O Hf O O Hf O Hf Hf O O Hf O O Hf O O Hf Hf O Hf O O O Hf O Hf O O Hf Ti Ti O O O O Ti Sr O O O Ti O O Ti O O Ti O O Sr O", "tags": "0100100000001111101000011001101000111101010101101010101100100110000111101112121222122222222111221122211212211212121112121222111221112121111212211111111111111111111111", "positions_angstrom": [[1.001, 0.464, 6.389], [0.658, 9.453, 10.343], [0.733, 9.462, 5.762], [10.414, 1.648, 6.047], [10.301, 4.711, 14.753], [9.079, 9.995, 8.726], [3.467, 5.588, 7.601], [7.79, 6.24, 5.401], [2.524, 7.428, 5.776], [0.857, 7.606, 7.714], [3.625, 1.691, 6.852], [9.263, 5.832, 5.984], [4.366, 7.394, 14.567], [5.941, 9.472, 11.56], [10.344, 1.448, 10.134], [8.146, 3.64, 12.381], [6.562, 5.622, 11.862], [1.061, 4.887, 7.95], [0.149, 9.33, 13.323], [0.24, 6.236, 8.344], [2.949, 3.075, 7.339], [9.174, 3.035, 8.08], [0.988, 7.881, 6.111], [7.981, 5.01, 11.497], [3.535, 2.939, 10.659], [4.939, 6.402, 5.453], [7.831, 2.153, 6.023], [0.764, 2.282, 11.194], [0.186, 6.326, 9.929], [4.55, 7.909, 7.533], [4.786, 2.159, 9.984], [6.599, 3.22, 8.08], [0.977, 0.293, 7.995], [2.572, 4.368, 8.213], [7.586, 2.214, 11.806], [0.033, 0.04, 9.305], [0.237, 5.542, 11.357], [7.329, 9.307, 10.667], [10.41, 6.859, 5.391], [5.684, 8.012, 12.142], [3.802, 6.824, 6.568], [7.708, 2.266, 10.216], [9.294, 2.764, 6.457], [8.072, 4.755, 9.894], [5.089, 1.95, 6.185], [5.415, 6.65, 11.352], [3.044, 4.191, 9.732], [7.906, 3.385, 9.058], [2.255, 1.944, 10.683], [3.947, 0.714, 8.086], [9.483, 9.808, 15.59], [9.305, 6.053, 7.608], [0.478, 3.933, 11.205], [6.349, 5.993, 7.563], [1.201, 6.544, 12.189], [5.72, 1.2, 13.625], [7.565, 9.588, 9.057], [6.233, 4.165, 5.626], [9.495, 2.177, 15.007], [6.339, 5.727, 5.956], [6.504, 0.295, 8.831], [4.999, 0.683, 9.331], [0.438, 6.004, 15.456], [2.498, 0.951, 5.941], [7.126, 8.416, 8.038], [6.422, 2.822, 6.494], [9.533, 4.225, 5.731], [9.251, 5.872, 11.972], [5.589, 6.99, 9.792], [3.814, 3.432, 12.132], [4.803, 10.092, 10.553], [5.906, 7.376, 8.268], [1.474, 7.986, 19.117], [10.083, -0.241, 17.833], [7.191, 3.651, 19.645], [8.593, 6.427, 22.875], [4.791, 7.152, 19.214], [1.589, 7.682, 21.291], [5.846, 1.281, 18.871], [1.592, -0.293, 21.485], [3.342, 9.094, 21.774], [5.091, 7.682, 21.293], [5.384, 3.389, 18.873], [-0.155, 5.278, 23.298], [3.342, 2.471, 23.246], [8.592, 4.955, 21.489], [-0.158, 7.717, 23.247], [5.09, 2.431, 21.289], [6.838, 2.47, 23.245], [6.841, 7.72, 23.25], [3.343, 0.031, 23.299], [-0.007, 3.806, 19.712], [2.999, 0.827, 19.042], [0.927, 0.854, 16.505], [3.342, 3.842, 21.774], [-0.158, 9.092, 21.777], [3.352, 8.846, 19.688], [6.778, 1.504, 14.831], [-0.158, 2.469, 23.244], [6.841, 0.03, 23.304], [1.592, 2.432, 21.289], [2.904, 6.386, 18.979], [8.358, 0.988, 17.775], [3.342, 5.28, 23.302], [4.586, 0.387, 16.835], [8.591, 7.682, 21.293], [5.094, -0.294, 21.485], [8.912, 2.636, 18.973], [0.032, 1.281, 19.137], [5.091, 4.956, 21.486], [8.388, 0.962, 12.406], [6.841, 9.092, 21.779], [5.956, 10.232, 12.997], [1.593, 6.427, 22.873], [9.74, 0.73, 13.743], [0.567, 1.708, 12.689], [0.886, 8.885, 15.257], [8.591, -0.294, 21.49], [6.698, 9.463, 15.942], [5.092, 1.177, 22.873], [8.666, 8.605, 17.803], [8.592, 1.178, 22.874], [5.091, 6.427, 22.875], [6.84, 5.281, 23.299], [1.629, 3.023, 17.804], [4.721, -0.349, 18.787], [6.964, 6.94, 16.0], [-0.158, 0.03, 23.3], [1.593, 1.179, 22.872], [2.546, 9.804, 14.914], [9.28, 3.635, 17.345], [1.536, 4.904, 18.712], [6.84, 3.843, 21.774], [2.267, 2.771, 15.166], [-0.157, 3.843, 21.774], [3.26, 3.66, 19.599], [1.087, 8.815, 17.316], [-0.015, 9.211, 19.638], [6.566, 1.091, 16.77], [1.594, 4.957, 21.482], [2.918, 0.956, 15.781], [3.338, 7.721, 23.244], [8.591, 2.432, 21.29], [0.412, 3.142, 16.023], [3.719, 3.569, 13.959], [3.082, 6.721, 13.338], [9.779, 7.137, 15.746], [0.266, 6.42, 19.049], [4.642, 8.198, 17.472], [2.723, 5.119, 13.975], [1.066, 8.496, 11.878], [8.379, 6.455, 19.11], [3.976, 6.165, 11.825], [2.65, 8.581, 12.453], [5.221, 4.087, 14.556], [8.297, 8.352, 16.13], [6.086, 2.155, 12.37], [4.231, 1.473, 14.198], [5.478, 7.988, 15.835], [1.144, 5.27, 16.745], [5.651, 5.488, 18.728], [1.773, 2.019, 19.35], [6.176, 8.829, 19.466], [1.52, 7.063, 14.804], [7.562, 4.109, 15.105], [6.105, 3.04, 17.068]]}, "run_times": ["melt and quench of 2 cells with the learned potential PET-MAD, 64 runs (166 atoms): 2,059 to 6,243 s each on 4 vCPUs (AMD EPYC, Intel Xeon).", "r²SCAN relaxation, 128 runs (166 atoms): 95 to 902 s each on 16 vCPUs (AMD EPYC, Intel Xeon).", "HSE06 single point, 4 runs (166 atoms): 474 to 616 s each on 16 vCPUs (AMD EPYC)."]}